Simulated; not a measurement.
{"formula": "Cr2BrCl3", "space_group": "Pm", "property": "refractive index and optical absorption", "method": {"name": "r²SCAN+U+rVV10 by independent particles, moved to HSE06's gap, without excitons, local fields, phonons or spin–orbit coupling", "program": "dft", "known_error": "We have no test on magnets, and in our tests on 54 other crystals with direct gaps over 1.2 eV, it missed the refractive index measured below the gap by 3% on average."}, "notes": ["The onsets share the error of HSE06's gap. In our tests on 44 magnetic insulators of 3d metals, HSE06 missed the measured gap, mostly an edge of absorption, by 0.7 eV on average, and was usually too wide.", "The remaining notes are on the crystal's structure and ground state.", "In our tests on five chlorides and bromides, the gap in r²SCAN with a U was up to 1.5 eV too narrow.", "r²SCAN+U+rVV10 can choose the wrong magnetic order, or give one to a crystal that really has none."], "caution": "Some of these results are doubtful; see the notes after them.", "structure": {"cell": {"a": 6.615, "b": 3.492, "c": 7.142, "beta": 120.11}, "sites": [["Cr", "1a", 0, 0, 0], ["Cr", "1b", 0.5008, 0.5, 0.5061], ["Br", "1a", 0.5168, 0, 0.2586], ["Cl", "1a", 0.4937, 0, 0.7333], ["Cl", "1b", 0.9997, 0.5, 0.7684], ["Cl", "1b", 0.9993, 0.5, 0.2312]], "relaxed_in": "r²SCAN+U+rVV10 (U = 1 eV on Cr)", "starting_structure": "a calculated one from the Open Quantum Materials Database"}, "values": {"refractive_index_at_long_wavelengths": 1.85, "electronic_permittivity": 3.43, "refractive_index_at_589_nm": 1.89, "refractive_index_at_589_nm_by_polarisation": {"at 20° from a": 1.81, "at 11° from c": 1.9, "along b": 1.96}, "birefringence_at_long_wavelengths": 0.138, "birefringence_at_589_nm": 0.148, "abbe_number": 30, "onset_of_direct_absorption_at_1_per_μm_eV": 3.3, "onset_above_band_gap_eV": 0.14, "onset_of_direct_absorption_at_10_per_μm_eV": 5.77, "direct_absorption_at_589_nm_per_μm": 0, "efficiency_of_an_ideal_solar_cell_0.5_μm_thick_by_direct_absorption_percent": 2.1}, "ground_state": {"method": "r²SCAN+U+rVV10", "program": "dft", "energy_above_hull_meV_per_atom": 5, "magnetic_order": "antiferromagnetic"}, "notes_on_the_results": {"notes": ["Every transition is moved up by 1.63 eV, which makes the least direct gap 3.20 eV, as in HSE06. The band gap in HSE06 is 3.15 eV, and without phonons nothing is absorbed between the two.", "The transition across r²SCAN+U+rVV10's least direct gap is forbidden or nearly so: its Kane energy 2|p|²/m is under 0.01 eV. No transition at that point up to 3.0 eV higher has a mean Kane energy of 1 eV.", "Some polarisation reaches 1 per μm at 3.26 eV, and at 3.43 eV all of them do, a spread of 0.17 eV. The first polarisation lies at 28° from a and the last at 12° from b, 85° apart.", "Up to 10 eV, the mean ε₂, smoothed by 0.1 eV, has 5 peaks, of which the lowest in energy and the most prominent are 0.39 at 3.5 eV, 2.2 at 6.1 eV, 2.8 at 6.7 eV and 4.6 at 8.5 eV.", "Sunlight (AM1.5G) offers 1.2 mA/cm² above the band gap of 3.15 eV, of which a film 500 nm thick on a mirror, with no reflection at its front, absorbs 0.8. With only the radiative loss of a perfect absorber with that gap, a film's efficiency would be 2.1%. That is as uncertain as the absorption near the edge.", "The shift exceeds the gap that it corrects, so the strength of the absorption near the edge is uncertain. Where that absorption is strong, the index is uncertain too, even at long wavelengths. In a magnet one shift for all transitions is crude, and those within an ion's own shell, which colour many such crystals, are missing. Its magnetic order, with its orbitals, has less symmetry than the given structure, and so adds to any difference between polarisations. Domains, or warmth, would average that part out. Local fields would lower the index and the absorption most for light polarised perpendicular to its layers. In our tests on four layered semiconductors, that index less the one within the layers was 0.2 to 0.6 too high, so a large birefringence may be half the real one, and a small one many times too small or of the wrong sign.", "The remaining notes are on the crystal's structure and ground state.", "In its magnetic order, a distortion strains the crystal by up to 0.5%, which is averaged out in the structure that is given."]}, "run_times": {"this_property": ["HSE06 single point with band energies (12 atoms, 3×3×3 k-mesh, bands at 8 k-points, spin-polarised): 49 s on 16 vCPUs (Intel Xeon).", "r²SCAN+U+rVV10 single point with independent-particle optics (12 atoms, 144 k-points, 129 bands, k·p interpolation between the k-points, spin-polarised): 2.5 min on 16 vCPUs (Intel Xeon).", "r²SCAN+U+rVV10 single point with independent-particle optics (12 atoms, 144 k-points, 1 k-point for the optics, 41 empty bands, spin-polarised): 2.1 min on 16 vCPUs (Intel Xeon).", "Together these used 88 vCPU-minutes."]}}